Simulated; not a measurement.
{"formula": "Na2TlHoI6", "space_group": "R3", "property": "refractive index and optical absorption", "method": {"name": "r²SCAN+rVV10 by independent particles, moved to HSE06's gap, without excitons, local fields, phonons or spin–orbit coupling", "program": "our DFT code", "known_error": "We have no test with 4f electrons held in the core, and in our tests on 54 other crystals with direct gaps over 1.2 eV, it missed the refractive index measured below the gap by 3% on average."}, "notes": ["The 4f electrons of Ho are held in the core, so every transition from or to them is missing, and the real crystal can absorb light below these onsets.", "The onsets share the error of HSE06's gap. In our tests on ten halides of Tl or Pb, HSE06 without spin–orbit coupling missed the measured gap by 0.3 eV on average, either way.", "In our tests on five halides of Tl or Pb, HSE06's gap with the coupling was 0.4 to 1.0 eV narrower than the measured one.", "Coordinates of k are in the reciprocal axes of the conventional cell.", "The remaining notes are on the crystal's structure and ground state.", "Ho is calculated as trivalent, with its 4f electrons held in the core, so their moment and levels are left out. Its PAW file is pslibrary's, regenerated with an added f projector that was set by agreement with VASP.", "The gap in r²SCAN+rVV10 is usually too narrow, but the 4f levels that are left out, above all Pr's and Tb's, can really lie inside a wide gap, and make the real one narrower still.", "With spin–orbit coupling a gap in r²SCAN+rVV10 is usually too narrow, so it needn't be nearer the real one than the gap without.", "The ground state's values with spin–orbit coupling are our DFT code's without it, plus the changes that VASP finds in r²SCAN, since our DFT code can't add it with our PAW files that hold 4f electrons in the core."], "caution": "Some of these results are doubtful; see the notes after them.", "values": {"refractive_index_at_long_wavelengths": 2.03, "electronic_permittivity": 4.1, "refractive_index_at_589_nm": 2.11, "birefringence_at_long_wavelengths": 0.0, "birefringence_at_589_nm": 0.002, "abbe_number": 16, "onset_of_direct_absorption_at_1_per_μm_eV": 3.98, "onset_above_band_gap_eV": 0.15, "onset_of_direct_absorption_at_10_per_μm_eV": 4.02, "direct_absorption_at_589_nm_per_μm": 0, "efficiency_of_an_ideal_solar_cell_0.5_μm_thick_by_direct_absorption_percent": 0.0}, "structure": {"cell": {"a": 7.926, "c": 21.973}, "sites": [["Na", "3a", 0, 0, 0], ["Na", "3a", 0, 0, 0.4858], ["Tl", "3a", 0, 0, 0.1832], ["Ho", "3a", 0, 0, 0.6708], ["I", "9b", 0.0012, 0.3186, 0.7455], ["I", "9b", 0.0159, 0.6302, 0.2528]], "relaxed_in": "r²SCAN+rVV10", "starting_structure": "a calculated one from the Alexandria database"}, "ground_state": {"method": "r²SCAN+rVV10", "program": "our DFT code", "energy_above_hull_meV_per_atom": 32, "magnetic_order_without_4f_moments": "none"}, "notes_on_the_results": {"notes": ["Every transition is moved up by 0.51 eV, which makes the least direct gap 3.98 eV, as in HSE06. The band gap in HSE06 is 3.83 eV, and without phonons nothing is absorbed between the two.", "The transition across r²SCAN+rVV10's least direct gap, at a point near k = (0.37, −0.05, 0.29), is allowed: its Kane energy 2|p|²/m is 1.02 eV, as a mean over polarisations (0.60 across c and 1.8 along c).", "Up to 11 eV, the mean ε₂, smoothed by 0.1 eV, has peaks of 2.6 at 4.2 eV, 5.4 at 4.9 eV and 5.4 at 8.3 eV.", "Spin–orbit coupling, which is left out, narrows the least direct gap by an estimated 0.33 eV, and may move the onsets by as much.", "The remaining notes are on the crystal's structure and ground state.", "The ground state's band edges weren't searched for again with spin–orbit coupling, so its gap with that may be too wide."]}, "run_times": {"this_property": ["Our DFT code, HSE06 single point with band energies (10 atoms, 16 k-points, bands at 4 k-points): 61 s on 16 vCPUs (AMD EPYC).", "Our DFT code, r²SCAN+rVV10 single point with independent-particle optics (10 atoms, 50 k-points, 144 bands, k·p interpolation between the k-points): 71 s on 4 vCPUs (AMD EPYC).", "Our DFT code, r²SCAN+rVV10 single point with independent-particle optics (10 atoms, 50 k-points, 1 k-point for the optics, 32 empty bands): 50 s on 4 vCPUs (AMD EPYC).", "Together these used 24 vCPU-minutes."]}}